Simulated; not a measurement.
{"formula": "Sc5Zr3", "space_group": "Pmm2", "property": "magnetic ground state among collinear orders", "method": {"name": "r²SCAN", "program": "dft", "known_error": "On metals with no moment on V to Ni or in an f shell in our tests, it told rightly whether a magnet has a net moment or is an antiferromagnet in 4 of 7, gave moments to 7 of 18 that have no magnetic order, and made weak magnets' moments several times too large. Its competing phases and elements may have used any of our builds. Put on one zero, their energies agreed within 0.13 meV per atom in nine of ten, but about one magnetic run in fifty ended in another state."}, "notes": ["The moments are spins alone, and a site's is that within a sphere whose radius is about 0.4 of its atom's shortest bond.", "A label such as Sc1 counts that element's sites, in the structure's order.", "r²SCAN can give a metal moments that are too large, or that the real one lacks, and can choose the wrong order."], "caution": "Some of these results are doubtful; see the notes after them.", "structure": {"cell": {"a": 3.263, "b": 5.203, "c": 11.42}, "sites": [["Sc", "1a", 0, 0, 0], ["Sc", "1a", 0, 0, 0.4879], ["Sc", "1b", 0, 0.5, 0.6529], ["Sc", "1c", 0.5, 0, 0.743], ["Sc", "1d", 0.5, 0.5, 0.9096], ["Zr", "1b", 0, 0.5, 0.1617], ["Zr", "1c", 0.5, 0, 0.2401], ["Zr", "1d", 0.5, 0.5, 0.4044]], "relaxed_in": "r²SCAN", "starting_structure": "a calculated one from the Alexandria database"}, "values": {"magnetic_order": "antiferromagnetic", "kind_of_order_is_decided_in_this_method": true, "net_moment_μB_per_formula_unit": 0.0, "site_moments_μB": {"Sc1": [0.23, -0.23], "Sc2": [0.1, -0.1], "Sc4": [0.48, -0.48]}, "list_of_orders": [{"order": "the ground state's order (spins opposed in none of the Sc4–Sc4 pairs at 3.26 Å and all of the Sc1–Sc1 pairs at 5.23 Å)", "energy_meV_per_magnetic_atom": -3.4}, {"order": "spins opposed in none of the Sc4–Sc4 pairs at 3.26 Å, none of the Sc5–Sc5 pairs at 3.26 Å, none of the Sc1–Sc1 pairs at 5.23 Å and all of the Sc1–Sc3 pairs at 7.89 Å (0.3 μB on Sc)", "energy_meV_per_magnetic_atom": -0.9}, {"order": "parallel spins (0.3 μB on Sc)", "energy_meV_per_magnetic_atom": 0}]}, "ground_state": {"method": "r²SCAN", "program": "dft", "energy_above_hull_meV_per_atom": 17}, "notes_on_the_results": {"notes": ["By their coarse meshes of k-points, the list's energies can be several meV off.", "Spins are parallel out to 3.26 Å, and opposed in all of the Sc4–Sc4 pairs at 5.20 Å and in all at 6.14 Å. That leaves out the Sc atoms with smaller moments. The spins form alternating (010) layers, 5.2 Å apart.", "This is the lowest state found from 30 collinear starts. The list's distances and energies, per magnetic atom, are from rougher runs with fewer k-points, on the structure relaxed from parallel spins. With the two compared states relaxed and with the full k-points, this state lies 4.7 meV per magnetic atom below parallel spins. The list leaves out further states, from +60 up. The atoms that count as magnetic here are 1/5 of the Sc."]}}